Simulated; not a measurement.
{"material": "amorphous SiO₂/largely crystalline HfO₂ with an oxide layer of 75% Mg and 25% Ge", "family": "dipole layers between amorphous silica and largely crystalline hafnia", "design": {"dopant": "Ge", "codopant": "Mg", "share": 75}, "added_cations_1e14_per_cm2": {"Ge": 1.81, "Mg": 5.44}, "method": "Learned potentials made this structure. NEP89 quenched the two films, and PET-MAD relaxed them, and then, with every mass set to 25 u, melted the middle of the stack at 5000 K, held it at 3200 K for 4.5 ps, cooled it to 1400 K in 9 ps and then to 100 K, and relaxed it. r²SCAN at 500 eV (PAW, Γ point, dipole correction) then relaxed it for up to 12 steps, towards 0.12 eV/Å. Atoms tagged 0 stayed where the potentials put them, and those tagged 2 moved as one body. The undoped stacks' and crystalline oxides' values were calculated beforehand in the DFT code, with the same PAW files. A threshold shift is the vacuum step of a blank, which is the same stack with a layer of HfO₂, less this stack's.", "check_against_measurements": "This method missed its check: for six elements, differences between mean shifts were 0.32 V off, where 0.25 was allowed and predicting no change gives 0.44. That supports a large change's direction, and not its size. The other quantities are unchecked. No measured shift was compared for Ge.", "limits": "There is no silicon channel, gate metal or fixed charge, and the layer was put at the interface by hand. The potentials have no explicit long-range electrostatics. PET-MAD's energies favour large dipoles more than r²SCAN's do, so it probably exaggerates differences between layers. The slab's free faces can set its gap. The melt's height is fixed by an assumed volume for each oxide, which the added thickness mostly repeats.", "note": "This is one small glass. Its step scatters from glass to glass by 0.6 to 1.2 V, depending on the layer, so only the mean of many is a prediction. A state's shares are as the DFT code divides it among the atoms, and another division would give other shares.", "zero_of_the_shifts": "The blank only adds HfO₂ to HfO₂, which should shift nothing, yet its vacuum step lies 0.26 ± 0.05 V from that of the stack with no layer, for an unknown cause. So the zero of these shifts is unsure by about that much, and those from the blank were mostly more negative than the measured ones.", "threshold_shift_of_all_cells_V": {"mean": -0.305, "standard_error": 0.086, "cells": 127, "mean_from_the_stack_with_no_layer": -0.042}, "r2SCAN": {"vacuum_step_hafnia_less_silica_eV": -2.033, "slab_gap_eV": 3.415, "highest_filled_state_shares": {"O": 0.95, "Si": 0.04, "Hf": 0.0, "Mg": 0.01, "Ge": 0.0}, "lowest_empty_state_shares": {"O": 0.41, "Si": 0.0, "Hf": 0.58, "Mg": 0.0, "Ge": 0.0}, "threshold_shift_V": 1.006, "largest_force_left_eV_per_angstrom": 0.098, "dopants": {"Ge": {"effective_coordination_number": 3.96, "oxygen_bond_angstrom": 1.761, "share_of_its_oxygens_on_Si": 0.25, "share_of_its_oxygens_on_Hf": 0.62}, "Mg": {"effective_coordination_number": 4.09, "oxygen_bond_angstrom": 2.007, "share_of_its_oxygens_on_Si": 0.48, "share_of_its_oxygens_on_Hf": 0.67}}, "Si_O_Si_bridges": 40, "oxygens_on_one_Si": 16, "O_O_bonds": 0}, "structure_from_the_learned_potentials": {"cell_angstrom": [10.5, 10.5, 28.0], "elements": "O Si O Si O O O O O O Si O Si O O O O Si O Si O O O Si O O Si O O O O Si Si Si O O Si O Si O O O O O O O Si Si Si O Si O Si Si O Si O O O O Si O Si Si O O O O O O Si O O Hf O O O O O O O Hf O O Hf O O Hf Hf Hf Hf O O O O O Hf O O O O O Hf O Hf Hf Hf O Hf O Hf Hf O O O Hf O Hf Hf O O O O Hf O O O O O O Hf O O Hf O O Hf O O Hf Hf O O O O Mg Mg O Mg O O O O Mg O O Mg Ge Ge Mg O O", "tags": "100011000101101101011011100110011111000111001110001001111000010000000100112112122211122211122211212112212121122112112112212212222112221121122211111111111111111111", "positions_angstrom": [[1.057, 3.372, 10.183], [8.499, 0.38, 6.411], [6.005, 5.307, 8.004], [9.253, 5.872, 6.946], [9.114, 2.694, 10.876], [7.074, 3.594, 9.693], [2.183, 1.842, 8.192], [8.112, 10.235, 7.854], [0.698, 2.908, 6.272], [6.243, 8.968, 9.33], [9.8, 2.844, 7.119], [9.66, 5.261, 10.17], [0.977, 1.966, 9.302], [5.594, 0.103, 7.385], [2.962, 2.578, 15.54], [0.116, 10.357, 12.872], [1.512, 9.627, 7.861], [6.359, 7.742, 10.422], [10.091, 1.973, 8.455], [9.097, 6.756, 9.826], [4.585, 4.312, 9.937], [7.318, 10.379, 5.399], [6.995, 1.01, 9.716], [4.699, 5.291, 11.268], [6.885, 2.223, 12.01], [7.854, 5.862, 6.114], [1.434, 7.113, 6.097], [1.743, 1.933, 12.847], [2.825, 8.519, 9.845], [1.994, 0.681, 5.832], [9.397, 4.352, 7.485], [2.256, 10.207, 15.801], [1.203, 0.674, 12.016], [1.414, 2.487, 16.004], [3.02, 10.024, 17.226], [5.082, 6.74, 10.578], [5.011, 2.874, 6.196], [5.503, 6.865, 5.896], [4.252, 7.87, 5.904], [7.528, 6.693, 10.19], [4.078, 8.305, 12.352], [0.841, 0.832, 10.441], [9.069, 6.907, 8.21], [4.816, 9.271, 5.188], [9.796, 7.945, 10.56], [1.597, 7.95, 12.201], [5.483, 9.05, 12.829], [2.5, 8.381, 8.252], [2.096, 2.129, 6.588], [8.59, 2.023, 6.389], [2.764, 8.735, 11.458], [5.71, 4.23, 5.615], [5.738, 3.947, 8.88], [10.149, 3.963, 10.942], [5.927, 8.649, 14.356], [7.544, 2.312, 10.544], [9.101, 8.536, 13.974], [1.685, 7.072, 7.716], [0.053, 6.23, 5.978], [9.991, 10.393, 6.105], [1.025, 9.971, 6.33], [3.278, 5.436, 12.029], [6.66, 10.376, 8.567], [6.28, 5.552, 6.402], [3.852, 8.416, 7.371], [5.303, 1.534, 5.314], [3.381, 3.003, 6.162], [5.571, 2.79, 7.741], [1.128, 8.597, 5.502], [6.565, 8.284, 16.942], [5.718, 0.02, 5.762], [2.946, 6.941, 5.411], [1.004, 4.546, 19.258], [3.859, 1.407, 13.107], [6.362, 9.178, 20.992], [2.704, 5.103, 16.989], [1.077, 9.835, 19.212], [6.36, 3.931, 20.993], [9.458, 9.423, 16.853], [8.113, 3.605, 22.804], [8.112, 8.857, 22.805], [4.61, 5.046, 21.287], [5.342, 2.518, 14.269], [1.096, 0.867, 15.718], [9.884, 3.263, 18.813], [9.861, 9.18, 20.989], [1.119, 1.163, 22.752], [8.111, 10.294, 21.279], [9.999, 8.673, 18.574], [2.806, 3.985, 18.502], [9.97, 9.983, 14.9], [9.864, 1.205, 20.798], [4.613, 1.163, 22.751], [2.858, 3.932, 20.994], [5.881, 4.882, 12.384], [8.619, 7.098, 18.457], [4.612, 10.293, 21.28], [4.56, 4.906, 19.232], [1.109, 3.603, 22.812], [7.963, 9.562, 19.082], [3.821, 7.595, 17.484], [6.361, 6.456, 20.802], [2.861, 7.709, 22.384], [1.159, 7.613, 17.957], [2.86, 2.456, 22.379], [4.786, 8.882, 16.111], [9.862, 2.459, 22.38], [1.32, 6.081, 14.626], [8.593, 2.773, 15.859], [1.107, 8.856, 22.806], [1.111, 5.044, 21.286], [6.544, 8.082, 18.926], [7.885, 3.717, 14.202], [2.864, 1.209, 20.792], [9.332, 4.413, 17.19], [2.163, 6.845, 16.237], [4.607, 3.603, 22.808], [6.181, 3.902, 18.58], [2.818, 8.722, 18.806], [9.864, 3.928, 20.993], [8.104, 1.166, 22.749], [5.8, 0.258, 16.595], [1.117, 6.416, 22.756], [1.11, 10.296, 21.278], [8.084, 4.047, 19.334], [2.866, 6.459, 20.799], [2.86, 9.184, 20.997], [9.861, 6.455, 20.802], [8.113, 6.415, 22.757], [1.298, 2.688, 17.625], [4.918, 1.964, 16.218], [6.359, 1.206, 20.793], [4.612, 8.853, 22.805], [6.362, 7.707, 22.384], [4.792, 9.172, 19.227], [8.544, 6.273, 15.552], [9.862, 7.711, 22.381], [8.968, 1.84, 17.736], [3.594, 7.57, 15.02], [6.359, 2.458, 22.377], [8.113, 5.045, 21.284], [4.611, 6.413, 22.761], [6.659, 2.999, 16.746], [8.554, 0.884, 15.281], [4.435, 2.694, 18.033], [7.604, 7.836, 14.97], [10.352, 4.917, 14.22], [3.597, 0.014, 14.924], [2.718, 6.796, 13.35], [0.235, 4.34, 12.39], [2.645, 10.342, 11.878], [1.308, 8.968, 15.404], [3.979, 2.813, 11.918], [2.232, 3.74, 11.94], [6.632, 8.46, 11.866], [0.135, 3.192, 15.263], [10.195, 8.446, 12.292], [6.465, 3.426, 13.184], [8.312, 5.883, 17.202], [7.825, 0.135, 17.237], [5.265, 0.109, 12.644], [6.626, 5.666, 17.75]]}, "structure_after_r2SCAN": {"cell_angstrom": [10.5, 10.5, 28.0], "elements": "O Si O Si O O O O O O Si O Si O O O O Si O Si O O O Si O O Si O O O O Si Si Si O O Si O Si O O O O O O O Si Si Si O Si O Si Si O Si O O O O Si O Si Si O O O O O O Si O O Hf O O O O O O O Hf O O Hf O O Hf Hf Hf Hf O O O O O Hf O O O O O Hf O Hf Hf Hf O Hf O Hf Hf O O O Hf O Hf Hf O O O O Hf O O O O O O Hf O O Hf O O Hf O O Hf Hf O O O O Mg Mg O Mg O O O O Mg O O Mg Ge Ge Mg O O", "tags": "100011000101101101011011100110011111000111001110001001111000010000000100112112122211122211122211212112212121122112112112212212222112221121122211111111111111111111", "positions_angstrom": [[1.007, 3.358, 10.17], [8.499, 0.38, 6.411], [6.005, 5.307, 8.004], [9.253, 5.872, 6.946], [9.069, 2.642, 10.886], [7.054, 3.591, 9.716], [2.183, 1.842, 8.192], [8.112, 10.235, 7.854], [0.698, 2.908, 6.272], [6.23, 8.956, 9.312], [9.8, 2.844, 7.119], [9.582, 5.22, 10.163], [0.971, 1.954, 9.287], [5.594, 0.103, 7.385], [2.78, 2.506, 15.51], [-0.022, 10.32, 12.811], [1.512, 9.627, 7.861], [6.295, 7.703, 10.368], [10.091, 1.973, 8.455], [9.022, 6.713, 9.811], [4.543, 4.286, 9.896], [7.318, 10.379, 5.399], [6.962, 0.995, 9.723], [4.607, 5.283, 11.204], [6.796, 2.201, 11.994], [7.854, 5.862, 6.114], [1.434, 7.113, 6.097], [1.649, 1.878, 12.818], [2.8, 8.497, 9.839], [1.994, 0.681, 5.832], [9.397, 4.352, 7.485], [2.076, 10.116, 15.664], [1.093, 0.629, 11.986], [1.224, 2.389, 15.926], [2.817, 9.899, 17.097], [4.997, 6.724, 10.515], [5.011, 2.874, 6.196], [5.503, 6.865, 5.896], [4.252, 7.87, 5.904], [7.444, 6.63, 10.138], [3.974, 8.242, 12.324], [0.805, 0.808, 10.405], [9.069, 6.907, 8.21], [4.816, 9.271, 5.188], [9.686, 7.912, 10.552], [1.487, 7.89, 12.146], [5.381, 8.986, 12.761], [2.5, 8.381, 8.252], [2.096, 2.129, 6.588], [8.59, 2.023, 6.389], [2.67, 8.68, 11.438], [5.71, 4.23, 5.615], [5.738, 3.947, 8.88], [10.087, 3.924, 10.923], [5.775, 8.595, 14.297], [7.499, 2.291, 10.549], [8.943, 8.47, 13.901], [1.685, 7.072, 7.716], [0.053, 6.23, 5.978], [9.991, 10.393, 6.105], [1.025, 9.971, 6.33], [3.178, 5.394, 11.953], [6.66, 10.376, 8.567], [6.28, 5.552, 6.402], [3.852, 8.416, 7.371], [5.303, 1.534, 5.314], [3.381, 3.003, 6.162], [5.571, 2.79, 7.741], [1.128, 8.597, 5.502], [6.385, 8.194, 16.848], [5.718, 0.02, 5.762], [2.946, 6.941, 5.411], [0.808, 4.451, 19.152], [3.76, 1.334, 13.001], [6.156, 9.045, 20.877], [2.508, 4.997, 16.899], [0.876, 9.726, 19.106], [6.153, 3.798, 20.878], [9.266, 9.334, 16.746], [7.906, 3.472, 22.689], [7.906, 8.723, 22.69], [4.404, 4.912, 21.172], [5.185, 2.476, 14.2], [0.915, 0.776, 15.618], [9.689, 3.169, 18.709], [9.654, 9.046, 20.873], [0.912, 1.03, 22.637], [7.904, 10.161, 21.164], [9.802, 8.578, 18.455], [2.612, 3.868, 18.395], [9.781, 9.927, 14.811], [9.658, 1.071, 20.682], [4.406, 1.03, 22.636], [2.652, 3.799, 20.879], [5.758, 4.871, 12.35], [8.423, 7.006, 18.36], [4.406, 10.16, 21.164], [4.35, 4.803, 19.122], [0.903, 3.47, 22.697], [7.765, 9.462, 18.982], [3.646, 7.489, 17.404], [6.155, 6.322, 20.687], [2.654, 7.576, 22.268], [0.958, 7.522, 17.829], [2.654, 2.323, 22.264], [4.61, 8.796, 16.022], [9.655, 2.325, 22.265], [1.159, 5.992, 14.547], [8.405, 2.684, 15.769], [0.9, 8.723, 22.691], [0.905, 4.91, 21.171], [6.35, 7.98, 18.81], [7.718, 3.701, 14.16], [2.657, 1.076, 20.676], [9.144, 4.328, 17.097], [1.998, 6.748, 16.147], [4.401, 3.47, 22.692], [5.981, 3.821, 18.459], [2.622, 8.626, 18.69], [9.658, 3.795, 20.878], [7.898, 1.033, 22.634], [5.611, 0.174, 16.52], [0.911, 6.282, 22.64], [0.904, 10.162, 21.163], [7.879, 3.976, 19.217], [2.659, 6.326, 20.684], [2.653, 9.05, 20.882], [9.654, 6.322, 20.687], [7.907, 6.282, 22.642], [1.08, 2.566, 17.549], [4.735, 1.876, 16.132], [6.153, 1.072, 20.678], [4.406, 8.72, 22.69], [6.156, 7.574, 22.269], [4.592, 9.1, 19.108], [8.405, 6.214, 15.467], [9.655, 7.578, 22.266], [8.77, 1.744, 17.647], [3.432, 7.481, 14.939], [6.153, 2.325, 22.262], [7.907, 4.912, 21.169], [4.405, 6.279, 22.646], [6.47, 2.912, 16.656], [8.349, 0.806, 15.181], [4.252, 2.589, 17.95], [7.443, 7.751, 14.871], [10.165, 4.849, 14.171], [3.431, -0.046, 14.82], [2.572, 6.71, 13.281], [0.162, 4.288, 12.374], [2.525, 10.274, 11.874], [1.128, 8.88, 15.266], [3.881, 2.751, 11.832], [2.147, 3.7, 11.912], [6.549, 8.377, 11.839], [-0.05, 3.103, 15.196], [10.091, 8.388, 12.27], [6.31, 3.402, 13.136], [8.118, 5.791, 17.101], [7.633, 0.056, 17.137], [5.178, 0.044, 12.55], [6.426, 5.582, 17.628]]}, "run_times": ["melt and quench of 2 cells with the learned potential PET-MAD, 64 runs (162 atoms): 1,965 to 5,062 s each on 4 vCPUs (AMD EPYC, Intel Xeon).", "r²SCAN relaxation, 128 runs (162 atoms): 95 to 1,274 s each on 16 vCPUs (AMD EPYC, Intel Xeon).", "HSE06 single point, 3 runs (162 atoms): 422 to 584 s each on 16 vCPUs (AMD EPYC)."]}